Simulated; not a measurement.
{"formula": "Ca2RhPt3Si4", "space_group": "P-4m2", "property": "electric field gradients and quadrupole couplings", "method": {"name": "r²SCAN", "program": "dft", "known_error": "These runs use's own PAW data, which differ from the ground state's."}, "notes": ["The gradients are for atoms at rest. Vzz is the tensor's principal value of largest size. A coupling is the size of eQVzz/h, for the isotope's tabulated quadrupole moment Q (Stone, IAEA, INDC(NDS)-0833, 2021). A site's number counts its element's sites in the structure's order.", "Spin–orbit coupling is left out, which can move the gradients at and beside Pt. In our tests it moved some heavy elements' by next to nothing, and Bi's in Bi₂Se₃ by over half."], "caution": "Some of these results are doubtful; see the notes after them.", "structure": {"cell": {"a": 4.1, "c": 10.134}, "sites": [["Ca", "2g", 0, 0.5, 0.2533], ["Rh", "1a", 0, 0, 0], ["Pt", "1b", 0.5, 0.5, 0], ["Pt", "2g", 0, 0.5, 0.6297], ["Si", "1c", 0.5, 0.5, 0.5], ["Si", "1d", 0, 0, 0.5], ["Si", "2g", 0, 0.5, 0.8687]], "relaxed_in": "r²SCAN", "starting_structure": "a calculated one from the Alexandria database"}, "values": {"sites": {"Ca": {"Vzz_1e21_V_per_m2": 1.33, "asymmetry": 0.05, "isotope": "43Ca", "quadrupole_coupling_size_MHz": 1.31, "highest_NQR_line_MHz": 0.281}, "Rh": {"Vzz_1e21_V_per_m2": -1.82, "asymmetry": 0.0}, "Pt1": {"Vzz_1e21_V_per_m2": 4.75, "asymmetry": 0.0, "Vzz_axis": "along c"}, "Pt2": {"Vzz_1e21_V_per_m2": -4.99, "asymmetry": 0.32, "Vzz_axis": "along c (towards a neighbouring Si)"}, "Si1": {"Vzz_1e21_V_per_m2": -3.03, "asymmetry": 0.0}, "Si2": {"Vzz_1e21_V_per_m2": -3.07, "asymmetry": 0.0}, "Si3": {"Vzz_1e21_V_per_m2": -1.84, "asymmetry": 0.34}}}, "ground_state": {"method": "r²SCAN", "program": "dft", "energy_above_hull_meV_per_atom": 0, "magnetic_order": "none"}, "notes_on_the_results": {"notes": ["By Löwdin's projections in the DFT code, Pt1's d orbitals hold 8.94 electrons, and dxy + dx²−y² − (dxz + dyz)/2 − dz² is −0.11, with z along the axis of Vzz; Pt2's d orbitals hold 8.96 electrons, and dxy + dx²−y² − (dxz + dyz)/2 − dz² is −0.04, with z along the axis of Vzz. These counts move charge from anions to cations, so they compare only between sites with like neighbours, and to about 0.03 electron. A positive imbalance makes Vzz more positive, but uneven p orbitals, which aren't counted, often outweigh it.", "The gradient at Pt1 and Pt2 is what is left of large parts that cancel.", "At Ca, Rh, Si1, Si2 and Si3, a coarser mesh of k-points may change the gradient by up to a quarter, or by 0.04 × 10²¹ V/m² where it is small.", "We haven't compared a gradient at Pt1 and Pt2 with measurement, so the known error doesn't cover it."]}, "run_times": {"this_property": ["r²SCAN single point with electric field gradients (10 atoms, 2,312 k-points): 72 s on 4 vCPUs (Intel Xeon).", "r²SCAN single point with electric field gradients on a coarser k-mesh as a check (10 atoms, 1,152 k-points): 71 s on 4 vCPUs (Intel Xeon).", "r²SCAN single point (10 atoms, 576 k-points): 37 s on 4 vCPUs (AMD EPYC).", "Together these used 12 vCPU-minutes."]}}